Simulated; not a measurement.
{"material": "amorphous Sb₁₁Te₆₉Se₁₁S₉", "nominal_atomic_percent": {"S": 9.0, "Sb": 11.0, "Se": 11.0, "Te": 69.0}, "how_its_cells_were_made": "A learned potential (a NEP) cooled 6 melts of about 100 atoms (starting temperature 1200 K) at 0.7 to 2.1 K/ps, under 0.3 GPa, and another, PET-MAD, annealed them. VASP, in r²SCAN+rVV10 without spin, then relaxed each glass's atoms and volume at 0 K. The melts were cooled under a load, which was chosen to bring six trial glasses near their measured densities. So fast a quench leaves more disorder than a real glass has, and the composition may really crystallise or unmix.", "cell": "Number 3 of 5. One cell's values scatter about the glass's.", "atoms_in_the_cell": {"S": 9, "Sb": 10, "Se": 11, "Te": 68}, "structure": {"method": "A learned potential's quench, last relaxed in r²SCAN+rVV10 by our DFT code.", "cubic_cell_side_angstrom": 14.946, "positions_angstrom": {"S": [[10.99, 9.43, 9.36], [0.48, 3.04, 1.31], [13.37, 2.37, 13.54], [7.43, 9.2, 8.66], [1.13, 4.77, 12.97], [9.64, 12.1, 7.4], [10.28, 12.61, 0.84], [5.59, 6.51, 0.62], [9.9, 8.99, 5.85]], "Sb": [[0.91, 2.42, 13.89], [3.99, 7.61, 2.37], [5.75, 4.52, 2.01], [5.82, 0.49, 13.49], [10.28, 0.01, 1.63], [7.88, 10.53, 6.56], [4.13, 0.87, 9.47], [11.46, 10.42, 7.0], [12.97, 2.88, 0.99], [8.38, 12.36, 14.16]], "Se": [[8.87, 14.15, 12.19], [6.66, 13.91, 0.44], [12.85, 0.36, 1.82], [4.89, 10.43, 1.7], [7.02, 6.3, 12.17], [6.65, 1.44, 9.82], [2.38, 8.43, 4.47], [3.63, 5.15, 3.29], [8.9, 4.08, 9.75], [3.37, 2.09, 11.5], [10.7, 10.63, 12.71]], "Te": [[10.76, 6.11, 1.34], [9.85, 6.52, 9.75], [5.8, 11.38, 11.97], [11.01, 6.12, 5.51], [13.22, 4.47, 10.94], [6.12, 3.87, 12.64], [0.91, 6.9, 7.48], [14.5, 11.72, 9.09], [2.01, 10.77, 6.73], [7.99, 3.42, 14.65], [13.25, 6.14, 0.12], [8.99, 8.69, 12.99], [1.54, 5.63, 9.95], [11.86, 6.32, 12.54], [0.19, 4.04, 5.74], [12.39, 5.56, 8.47], [6.09, 4.14, 6.09], [1.32, 10.59, 10.95], [2.08, 13.34, 7.77], [9.38, 2.96, 3.43], [0.99, 12.14, 2.88], [6.64, 0.44, 3.72], [4.48, 13.89, 6.4], [10.36, 3.06, 7.89], [14.12, 9.99, 14.59], [3.75, 3.09, 7.3], [7.56, 6.93, 7.94], [3.24, 5.4, 14.08], [13.1, 13.46, 10.86], [11.93, 11.84, 3.93], [7.31, 12.65, 3.96], [6.33, 8.04, 4.26], [13.36, 12.61, 14.54], [14.59, 5.84, 3.06], [1.99, 7.69, 0.17], [3.94, 1.65, 0.39], [3.2, 1.23, 4.48], [11.82, 3.59, 4.7], [14.29, 12.68, 5.11], [7.88, 14.7, 8.37], [3.11, 11.83, 0.26], [13.12, 7.72, 4.39], [4.95, 6.82, 6.5], [10.91, 0.4, 13.16], [0.42, 1.47, 4.63], [10.34, 3.18, 13.27], [3.96, 9.58, 13.32], [11.62, 0.78, 9.29], [0.82, 13.88, 14.06], [10.52, 8.74, 2.02], [4.22, 13.64, 11.87], [0.45, 14.91, 11.38], [14.31, 8.95, 12.01], [8.24, 1.42, 5.83], [8.17, 9.21, 0.6], [10.04, 11.49, 10.38], [3.33, 14.47, 2.1], [5.03, 7.59, 11.26], [4.21, 5.28, 9.33], [5.97, 12.27, 8.24], [4.71, 11.62, 4.04], [13.54, 0.71, 7.29], [7.87, 5.65, 3.71], [13.68, 8.2, 8.64], [0.16, 2.74, 8.42], [4.26, 9.79, 8.05], [0.62, 9.35, 2.92], [10.36, 14.08, 4.44]]}}, "density": {"method": "The volume that VASP's r²SCAN+rVV10 gave after the learned potential's quench.", "known_error": "It was about 4% under the measured density in 32 chalcogenide glasses and films.", "g_per_cm3": 5.5}, "thermal_conductivity": {"method": "Calculated by the harmonic theory of Allen and Feldman, in r²SCAN+rVV10 without spin, by our plane-wave PAW DFT code. That relaxed the cell's atoms again at its volume, to 0.003 eV/Å, and found its force constants by perturbation theory, at 300 eV and Γ. They were interpolated to 4×4×4 wavevectors. The long-ranged forces of the Born charges are left out in this cell, where the filled and empty levels at that k-point, which may be a defect's, lie within 0.5 eV, and the levels there are smeared by 0.05 eV. A mode's diffusivity sums its couplings to the others by the heat flux, and we gave that sum's delta function a Gaussian's standard deviation of 0.28 meV, which is four spacings of the lower half of the modes. The modes have Bose–Einstein statistics, and the structure is frozen at every temperature. Anharmonicity, the long free paths of sound waves, any electrons' heat and a film's interfaces are left out.", "known_error": "It usually reads low, and it failed its check on changes. For about 35 chalcogenide glasses and films at room temperature, it gave a median of about 0.75 of the measured value, and 0.6 to 1.15 for eight in ten. Most bulk selenides read about 0.7, as did Ge₂Sb₂Te₅, the best-measured film, while one laboratory's films and two Te-rich glasses mostly read high. It followed the changes among bulk Ge–Ga–Se glasses, but among like tellurides it did worse than assuming none. Other temperatures are unchecked, and many such glasses soften or crystallise below 600 K.", "at_300_k_w_per_m_k": 0.149, "along_x_y_and_z_at_300_k_w_per_m_k": [0.135, 0.159, 0.154], "by_temperature_w_per_m_k": {"100 K": 0.141, "150 K": 0.146, "200 K": 0.148, "250 K": 0.149, "300 K": 0.149, "400 K": 0.15, "500 K": 0.15, "600 K": 0.15}}, "notes_on_the_results": {"remarks": ["1 of the 6 melts showed Bragg peaks at first, and ended amorphous only when cooled again, faster.", "One melt gave no relaxation. The relaxation stalled."]}, "run_times": ["r²SCAN+rVV10 relaxation, perturbation theory and Allen–Feldman sums in our DFT code (98 atoms): 1,228 s on 16 vCPUs (AMD EPYC)."]}